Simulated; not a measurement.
{"formula": "Sc6PdSn2", "space_group": "P-62m", "property": "magnetic ground state among collinear orders", "method": {"name": "r²SCAN", "program": "dft", "known_error": "On metals with no moment on V to Ni or in an f shell in our tests, it told rightly whether a magnet has a net moment or is an antiferromagnet in 4 of 7, gave moments to 7 of 18 that have no magnetic order, and made weak magnets' moments several times too large. Its competing phases and elements may have used any of our builds. Put on one zero, their energies agreed within 0.13 meV per atom in nine of ten, but about one magnetic run in fifty ended in another state."}, "notes": ["The moments are spins alone, and a site's is that within a sphere whose radius is about 0.4 of its atom's shortest bond.", "A label such as Sc1 counts that element's sites, in the structure's order.", "The values with spin–orbit coupling rest on a further run, with no atom moved and the spins started along c. All the others leave it out.", "The polarisation is averaged over about 0.1 eV.", "r²SCAN can give a metal moments that are too large, or that the real one lacks, and can choose the wrong order."], "caution": "Some of these results are doubtful; see the notes after them.", "values": {"magnetic_order": "ferromagnetic", "kind_of_order_is_decided_in_this_method": true, "net_moment_μB_per_formula_unit": 3.99, "magnetisation_T": 0.23, "site_moments_μB": {"Sc1": 0.44, "Sc2": 0.28, "Pd": 0.08, "Sn": -0.05}, "spin_polarisation_at_fermi_level_percent": 51, "with_spin_orbit": {"sizes_of_spin_moments_μB": {"Sc": {"from": 0.27, "to": 0.41}}, "net_spin_moment_μB_per_formula_unit": 3.75}, "without_it_on_the_same_k_points": {"sizes_of_spin_moments_μB": {"Sc": {"from": 0.27, "to": 0.41}}, "net_spin_moment_μB_per_formula_unit": 3.75}, "list_of_orders": [{"order": "parallel spins", "energy_meV_per_magnetic_atom": 0}, {"order": "spins opposed in 2/3 of the Sc2–Sc2 pairs at 5.32 Å (0.2 μB on only 2/3 of the Sc)", "energy_meV_per_magnetic_atom": 20}, {"order": "parallel spins (0.3 μB on only 1/6 of the Sc)", "energy_meV_per_magnetic_atom": 42}, {"order": "no moments", "energy_meV_per_magnetic_atom": 47}]}, "structure": {"cell": {"a": 8.015, "c": 3.667}, "sites": [["Sc", "3f", 0.3974, 0, 0], ["Sc", "3g", 0.7518, 0, 0.5], ["Pd", "1a", 0, 0, 0], ["Sn", "2d", "1/3", "2/3", 0.5]], "relaxed_in": "r²SCAN", "starting_structure": "a calculated one from the Alexandria database"}, "ground_state": {"method": "r²SCAN", "program": "dft", "energy_above_hull_meV_per_atom": 31}, "notes_on_the_results": {"notes": ["By their coarse meshes of k-points, the list's energies can be several meV off.", "This is the lowest state found from ten collinear starts. The list's distances and energies, per Sc, are from rougher runs with fewer k-points, on the structure relaxed from parallel spins. With the two compared states relaxed and with the full k-points, the best other state lies 17.6 meV per Sc higher."]}}